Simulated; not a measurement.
{"formula": "La2Ge2Se", "space_group": "R-3m", "property": "orbital make-up of the electronic states", "method": {"name": "r²SCAN+rVV10, with Löwdin's projections of the states", "program": "our DFT code", "known_error": "In our tests on 61 crystals, our DFT code and VASP agreed within 0.05 eV on a centre and 1 point on a share nine times in ten, but another choice of orbitals often changes a share by 10 to 60% of itself, and typically moves a centre by 0.1 eV, or by 0.3 for an early metal's d and 0.7 for a metal's p."}, "notes": ["Our DFT code projects the states on free atoms' orbitals, made orthogonal by Löwdin's method, and our own script averages over energy, so counts and shares are approximate.", "A shell's centre is the mean energy of the middle 80% of its filled states, over all its element's atoms, and its marks are the means around their 10% and 90% points. Its count includes its share of the bonds, so a formally empty shell has one too.", "Energies are from the Fermi level, and states are counted down to −12 eV, or −17 for La 5d, Ge 4s, Ge 4p and Se 4p. A shell may have gaps between its marks, so its centre is a mean and needn't be a level. Weight in a distant band can pull a mark far out, and the centre too.", "Densities of states are of both spins, and are converged to about 5%, except beside narrow peaks and in dips. Those at the Fermi level are averaged over about 0.1 eV, so beside a steep edge they take in its tail.", "The rest of the states lies in shells that aren't named, such as most elements' outer s, or in no orbital, as between the atoms. Most metals' empty p shells aren't projected on, so their neighbours' counts and shares take in part of that weight.", "The d shell of La is wide enough to take in part of the neighbours' states, so its weight in the filled states and at the Fermi level can be too high.", "The f shell of La is empty in the free atom, so its count is mixed in from other states, and its weight in the filled states and at the Fermi level depends much on the projection.", "These states are calculated without spin–orbit coupling, which would split Se 4p."], "structure": {"cell": {"a": 4.339, "c": 23.641}, "sites": [["La", "6c", 0, 0, 0.4123], ["Ge", "6c", 0, 0, 0.1725], ["Se", "3a", 0, 0, 0]], "relaxed_in": "r²SCAN+rVV10", "starting_structure": "a calculated one from the Alexandria database"}, "values": {"filled_shells": {"La 5d": {"electrons_per_atom": 2.1, "centre_eV": null, "lower_mark_eV": null, "upper_mark_eV": -0.6}, "La 4f": {"electrons_per_atom": 0.2, "centre_eV": -2.0, "lower_mark_eV": -4.9, "upper_mark_eV": -0.2}, "Ge 4s": {"electrons_per_atom": 1.3, "centre_eV": -8.85, "lower_mark_eV": -11.4, "upper_mark_eV": -2.6}, "Ge 4p": {"electrons_per_atom": 2.7, "centre_eV": null, "lower_mark_eV": null, "upper_mark_eV": -1.1}, "Se 4p": {"electrons_per_atom": 4.5, "centre_eV": -4.16, "lower_mark_eV": -4.8, "upper_mark_eV": -3.3}}, "states_at_the_fermi_level_per_eV_per_atom": 0.39, "mean_states_per_eV_per_atom_in_ranges_from_the_fermi_level": {"−1.5 to 0 eV": 0.37, "−0.3 to 0 eV": 0.26, "0 to 0.3 eV": 0.36, "0 to 1.5 eV": 0.8}, "shares_at_the_fermi_level_percent": {"La 5d": 51, "Ge 4p": 24, "La 4f": 13, "Ge 4s": 4, "Se 4p": 3, "the rest": 5}, "states_at_the_fermi_level_per_eV_per_atom_of_its_element": {"La 5d": 0.5, "La 4f": 0.12, "Ge 4s": 0.037, "Ge 4p": 0.23, "Se 4p": 0.058}}, "ground_state": {"method": "r²SCAN+rVV10", "program": "our DFT code", "energy_above_hull_meV_per_atom": 7, "magnetic_order": "none"}, "notes_on_the_results": {"notes": ["Part of La 5d lies far down, among the s bands, which pull its lower mark down to −8.8 eV, and can pull its centre too, which comes out at −2.99 eV, so neither is given as a value.", "Part of Ge 4p lies far down, among the s bands, which pull its lower mark down to −8.1 eV, and can pull its centre too, which comes out at −3.49 eV, so neither is given as a value.", "Within 1.5 eV of the Fermi level the density of states, per eV and atom and averaged over about 0.1 eV, is highest (1.97) at the upper end of that range. Within 1.5 eV of the Fermi level it is lowest (0.19) at −0.30 eV."]}, "run_times": {"this_property": ["Our DFT code, r²SCAN+rVV10 single point with density of states (5 atoms, 10×10×10 k-mesh, 18×18×18 k-mesh for the density of states): 26 s on 16 vCPUs (AMD EPYC)."]}}